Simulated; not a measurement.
{"case": "F as an interstitial at the interface of NiGe(212) on Ge(001)", "method": "The results below are calculated by density functional theory, and not measured. Each follows the name of its functional. The learned potential PET-MAD relaxed 336 starting structures. From its lowest, the roomiest holes and displacements of the best, r²SCAN in our DFT code (PAW, 500 eV, Gaussian smearing of 0.1 eV) relaxed 38 to 0.02 eV/Å on a shifted 3×3 k-mesh, and gave the listed sites' values on 6×5. The slab has a dipole correction. Its two ends are held, at the distance that PET-MAD's relaxation or else the clean cell gave, unless r²SCAN's stress across it was over 0.3 GPa and so reset that. HSE06, also in our DFT code, ran on the whole cell at r²SCAN's structures. Its value is its difference from r²SCAN on 2×2, added to r²SCAN's. Taking that on 2×2 with another shift instead moves the energies and shifts that are given by up to 0.04 eV. For 3 of HSE06's sites our DFT code warned that a state with a gap or unpaired electrons might lie lower, which wasn't pursued. Band edges are the bulk crystal's in the same functional, placed in the cell by the potential at its atoms. For the lower density, only each region's lowest site, and any undistorted rival of a distorted one, were relaxed again by r²SCAN in a wider cell, with spin where they had it and values on 2×4. The meshes leave a change of under about 0.03 eV between the densities unresolved. A site has spin only where a moment is given. Nothing has spin–orbit coupling.", "check_against_measurements": "This method failed its check against measurements: r²SCAN missed 14 segregation and partition energies at silicides and germanides by 0.46 eV (root mean square), against 0.28 eV for guessing zero, though nearly all of those rest on one study each and about half weren't at equilibrium. Its shifts at the lowest site missed 22 measured changes in the effective barrier, mostly at unknown densities of dopant, by 0.26 eV, against 0.29 eV for guessing no change, and had the right sign for only 11 of the 15 that were 0.1 eV or more. No measurement tested the segregation energy from the semiconductor's interior, which site is lowest, the barriers themselves, or any value in HSE06 or at the lower density.", "numerical_checks": "In 24 cases at contacts, r²SCAN single points in VASP came within 0.08 eV of our DFT code's for one segregation energy each and any shift, and a finer k-mesh moved those by up to 0.04 eV. A longer search found no lower site for that energy but for a form of Se in Si that only a dense sheet can take. A slab thinner by a fifth moved four dopants' energies at one contact by up to 0.07 eV from the semiconductor's interior and 0.13 eV from the metal's.", "limits": "This is one ordered interface at 0 K, with one dopant atom in each cell. It has no steps, dislocations, vacancies, clusters or second phases, which can dominate a real sample, and nothing tests whether so much of the dopant would dissolve.", "interface": "Calculated figures here are r²SCAN's, unless another method is named. NiGe (MnP type, space group Pnma, with a = 5.31, b = 3.45 and c = 5.80 Å before straining) is laid with its (212) face on Ge(001), and its [−1 0 1] direction along the semiconductor's [1 −1 0]. The semiconductor has r²SCAN's own lattice, and the contact is strained to fit it, by +2.1% along that direction and +1.1% across it, with a shear strain of 2.2%. That leaves it under a mean tension of 3.5 GPa, which a relaxed film lacks. That stress lowers a dopant's energy inside the contact by about 0.11 eV for each 5 Å³ that it adds, and does the opposite for one that shrinks the crystal. This orientation was picked because it fits a small cell, and needn't be the one in which a real film grows. The Ge ends in a plane of 3 Ge (a whole one has 4), with 1 bond between those atoms. The next plane has 1 Ni, and the one over it 4 Ni and 4 Ge. At the interface, 1 Ni lies off the contact's own sites, and is counted with it. The bonds from the semiconductor to the contact, up to 1.2 times the sum of the covalent radii, are 10 Ge–Ni of 2.33 to 2.55 Å and 3 Ge–Ge of 2.63 to 2.83 Å. The slab has 30 Å of the semiconductor under 17 Å of the contact. The contact's far face is held on the strained crystal's sites, and is bare. Hydrogen closes every bond of the semiconductor's far face. The learned potential PET-MAD searched over where each crystal ends and how the two lie, with single atoms of Ni and Ge added or removed, and r²SCAN relaxed 10 of its lowest structures. The lowest of those was taken. Short anneals with that potential then found no lower arrangement of the same atoms. The search may have missed a lower structure, and kept only abrupt ones, so any mixing or further reaction of the two crystals is left out. The structure wasn't compared with a measured one.", "definitions": "The segregation energy is that of the cell with F on the lowest site found at the interface, less that with it on the lowest found in one side's interior, both as an interstitial. It is negative where the dopant prefers the interface, which reaches from about 3.6 Å under the boundary to 3.9 Å over it. The boundary is the height at which Ge, below, meets NiGe. The energies in sites count from that lowest site at the interface. Every cell is neutral and has one dopant, so in an interior too the dopants form a sheet. Its carriers can pass to the other side, 1 to 2 nm away, so that reference isn't a bulk crystal's at a set Fermi level. The shift is the doped cell's barrier for electrons less the clean cell's, from the electrostatic potential at the deep atoms of each side, so that it includes any band bending in the first 1 to 2 nm. The barrier for holes changes by as much the other way. A barrier lies between the Fermi level and a band edge of bulk Ge, and is negative where the Fermi level is in that band. F was also tried in place of Ge or Ni, with DFT only where the potential put that near the lowest. Sites that replace different atoms are compared at the chemical potentials that the crystals Ge and NiGe set.", "warnings": ["HSE06 had a coarse k-mesh here, on which other contacts' shifts were up to about 0.1 eV off.", "In r²SCAN the fit leaves NiGe under a mean tension of 3.5 GPa, which can move a misfitting dopant's energy there by tenths of an eV from a relaxed film's.", "Some of these results are doubtful; see the notes after them."], "dopant_density_in_1e14_per_cm2": 1.55, "segregation_energy_eV": {"from the interior of Ge": {"r2SCAN": -1.29, "HSE06": -1.41}, "from the interior of NiGe": {"r2SCAN": -2.34, "HSE06": -2.62}}, "electron_barrier_shift_eV": {"r2SCAN": 0.03, "HSE06": 0.03}, "lowest_site_at_the_interface": {"relaxed_in": "r2SCAN", "place": "the interface", "sort": "as an interstitial", "height_over_the_boundary_A": -0.9, "neighbours": "1 Ge at 1.85 Å", "largest_move_of_another_atom_A": 0.7}, "partition_energy_eV": {"inside NiGe less inside Ge": {"r2SCAN": 1.05, "HSE06": 1.21}}, "barriers_eV": {"r2SCAN": {"clean": {"for electrons": 0.35, "for holes": 0.01}, "doped": {"for electrons": 0.38, "for holes": -0.02}}, "HSE06": {"clean": {"for electrons": 0.61, "for holes": 0.13}, "doped": {"for electrons": 0.64, "for holes": 0.1}}}, "at_a_lower_density_in_r2SCAN": {"dopant_density_in_1e14_per_cm2": 0.78, "segregation_energy_eV": {"from the interior of Ge": -1.15, "from the interior of NiGe": -2.35}, "electron_barrier_shift_eV": 0.02, "neighbours_at_the_interface": "1 Ge at 1.85 Å"}, "over_all_sorts_of_site_in_r2SCAN": {"lowest_sort": {"at the interface": "as an interstitial", "inside Ge": "as an interstitial", "inside NiGe": "in place of Ni"}, "segregation_energy_eV": {"from the interior of Ge": -1.29, "from the interior of NiGe": -1.98}, "electron_barrier_shift_eV": 0.03}, "sites": [{"relaxed_in": "r2SCAN", "place": "the interior of Ge", "sort": "as an interstitial", "height_over_the_boundary_A": -14.2, "neighbours": "10 Ge at 2.42 to 2.87 Å", "counts_as_the_interface": false, "energy_eV": {"r2SCAN": 1.29, "HSE06": 1.41}, "raises_the_upper_ends_levels_against_the_lowers_by_eV": {"r2SCAN": -0.22}}, {"relaxed_in": "r2SCAN", "place": "the interface", "sort": "as an interstitial", "height_over_the_boundary_A": -0.9, "neighbours": "1 Ge at 1.87 Å", "counts_as_the_interface": true, "energy_eV": {"r2SCAN": 0.18}, "electron_barrier_shift_eV": {"r2SCAN": 0.04}}, {"relaxed_in": "r2SCAN", "place": "the interface", "sort": "as an interstitial", "height_over_the_boundary_A": -0.9, "neighbours": "1 Ge at 1.85 Å", "largest_move_of_another_atom_A": 0.7, "counts_as_the_interface": true, "energy_eV": {"r2SCAN": 0.0, "HSE06": 0.0}, "electron_barrier_shift_eV": {"r2SCAN": 0.03, "HSE06": 0.03}}, {"relaxed_in": "r2SCAN", "place": "the interface", "sort": "as an interstitial", "height_over_the_boundary_A": -0.7, "neighbours": "2 Ge at 1.96 to 2.01 Å", "counts_as_the_interface": true, "energy_eV": {"r2SCAN": 0.14, "HSE06": 0.14}, "electron_barrier_shift_eV": {"r2SCAN": -0.04, "HSE06": -0.05}}, {"relaxed_in": "r2SCAN", "place": "the interface", "sort": "as an interstitial", "height_over_the_boundary_A": -0.1, "neighbours": "1 Ge at 1.83 Å", "counts_as_the_interface": true, "energy_eV": {"r2SCAN": 0.17}, "electron_barrier_shift_eV": {"r2SCAN": 0.04}}, {"relaxed_in": "r2SCAN", "place": "the interior of NiGe", "sort": "as an interstitial", "height_over_the_boundary_A": 8.5, "neighbours": "1 Ge at 1.84 Å and 2 Ni at 2.02 to 2.05 Å", "largest_move_of_another_atom_A": 0.7, "counts_as_the_interface": false, "energy_eV": {"r2SCAN": 2.34, "HSE06": 2.62}}, {"relaxed_in": "r2SCAN", "place": "the interior of NiGe", "sort": "in place of Ni", "height_over_the_boundary_A": 10.0, "neighbours": "1 Ge at 1.87 Å", "replaces_atom": 138, "moved_off_that_site_A": 0.9, "counts_as_the_interface": false, "energy_eV": {"r2SCAN": 1.98}}, {"relaxed_in": "r2SCAN", "place": "the interior of NiGe", "sort": "as an interstitial", "height_over_the_boundary_A": 10.2, "neighbours": "1 Ge at 1.85 Å and 2 Ni at 2.04 to 2.06 Å", "largest_move_of_another_atom_A": 0.8, "counts_as_the_interface": false, "energy_eV": {"r2SCAN": 2.35}}], "change_in_an_electrons_potential_energy": {"about": "In r²SCAN, with the dopant on that lowest site: the median over the other atoms in slices of 4 Å, against the deep atoms of Ge.", "height_over_the_boundary_A": [-29, -26, -22, -19, -14, -10, -6, -2, 2, 6, 10, 14, 17], "eV": [0.0, 0.0, 0.0, 0.0, 0.0, 0.01, 0.01, -0.02, -0.07, -0.05, -0.03, -0.03, -0.03]}, "structures": {"about": "Cartesian positions in Å, both relaxed in r²SCAN. The doped one has the lowest site at the interface, and began from PET-MAD's relaxed structure. Atoms count from 1.", "cell": [[-8.0261, 0.0, 0.0], [-4.013, -8.0261, 0.0], [0.0, 0.0, 61.3178]], "boundary_z": 37.63, "held_atoms": [1, 2, 8, 9, 15, 16, 22, 23, 29, 30, 31, 32, 33, 34, 35, 36, 161, 164, 165, 169, 170, 171, 172, 173, 174, 175, 176], "clean": ["Ge -8.327 -8.018 7.884", "Ge -7.975 -6.011 9.213", "Ge -1.960 -1.998 10.627", "Ge -6.022 -8.018 12.041", "Ge -8.028 -4.005 13.458", "Ge -8.022 -1.999 14.876", "Ge -6.016 -6.011 16.294", "Ge -4.314 -8.018 7.884", "Ge -3.962 -6.011 9.213", "Ge -5.973 -1.998 10.627", "Ge -10.035 -8.018 12.041", "Ge -4.015 -4.005 13.458", "Ge -4.009 -1.999 14.876", "Ge -10.029 -6.011 16.294", "Ge -4.315 -4.005 7.884", "Ge -3.962 -1.998 9.213", "Ge -9.986 -6.011 10.627", "Ge -2.009 -4.005 12.041", "Ge -8.028 -8.018 13.458", "Ge -8.022 -6.012 14.875", "Ge -2.003 -1.999 16.295", "Ge -8.328 -4.005 7.884", "Ge -7.975 -1.998 9.213", "Ge -5.973 -6.011 10.627", "Ge -6.022 -4.005 12.041", "Ge -4.015 -8.018 13.458", "Ge -4.009 -6.012 14.875", "Ge -6.016 -1.999 16.295", "H -9.834 -8.018 7.622", "H -7.677 -8.018 6.501", "H -11.690 -8.018 6.501", "H -5.821 -8.017 7.622", "H -5.822 -4.005 7.623", "H -3.665 -4.005 6.501", "H -9.835 -4.005 7.624", "H -7.679 -4.005 6.500", "Ge -6.015 -4.005 17.713", "Ge -4.008 -8.018 19.131", "Ge -4.008 -6.013 20.551", "Ge -6.014 -1.999 21.969", "Ge -10.027 -8.019 23.389", "Ge -4.007 -4.003 24.806", "Ge -4.011 -2.003 26.234", "Ge -10.023 -6.007 27.647", "Ge -1.994 -4.003 29.072", "Ge -8.004 -8.020 30.460", "Ge -2.002 -4.006 17.713", "Ge -8.022 -8.018 19.131", "Ge -8.021 -6.012 20.551", "Ge -2.001 -1.997 21.968", "Ge -6.014 -8.020 23.393", "Ge -8.021 -4.004 24.802", "Ge -8.017 -2.002 26.226", "Ge -6.014 -6.004 27.632", "Ge -6.019 -4.021 29.079", "Ge -4.020 -8.000 30.472", "Ge -6.015 -8.018 17.712", "Ge -8.022 -4.006 19.133", "Ge -8.021 -1.998 20.549", "Ge -6.015 -6.014 21.972", "Ge -6.013 -4.005 23.386", "Ge -4.005 -8.019 24.811", "Ge -4.002 -6.007 26.223", "Ge -6.019 -2.006 27.660", "Ge -10.029 -8.014 29.065", "Ge -4.002 -4.009 30.489", "Ge -10.028 -8.018 17.712", "Ge -4.009 -4.006 19.133", "Ge -4.008 -1.998 20.549", "Ge -10.028 -6.012 21.971", "Ge -2.002 -4.002 23.385", "Ge -8.023 -8.022 24.812", "Ge -8.023 -6.008 26.220", "Ge -1.996 -2.002 27.644", "Ge -6.009 -8.009 29.038", "Ge -8.023 -4.017 30.513", "Ge -8.034 -6.051 31.919", "Ge -1.992 -2.015 33.305", "Ge -2.011 0.002 34.707", "Ge -7.992 -3.668 36.175", "Ge -8.164 -0.377 36.301", "Ge -4.005 -6.008 31.919", "Ge -6.003 -1.899 33.290", "Ge -6.072 -0.025 34.925", "Ge -4.024 -4.022 35.978", "Ge -3.429 -2.050 37.419", "Ge -3.994 -1.988 31.882", "Ge -10.035 -6.097 33.370", "Ge -9.957 -4.063 34.710", "Ge -7.950 -7.972 36.207", "Ge -7.044 -6.281 37.838", "Ge -8.019 -1.973 31.887", "Ge -6.021 -5.994 33.326", "Ge -6.053 -3.903 34.651", "Ge -4.537 -5.991 37.373", "Ni -3.204 -5.627 39.341", "Ni -7.289 -4.038 38.423", "Ni -4.328 -7.911 38.760", "Ni -4.584 -1.475 39.584", "Ge -2.176 -1.241 39.582", "Ge -4.894 -3.820 39.074", "Ge -9.565 -4.264 38.578", "Ge -6.861 -1.760 38.917", "Ni -7.002 -0.674 40.966", "Ni -7.122 -7.166 40.094", "Ni -8.598 -2.871 40.408", "Ni -4.529 -4.414 41.367", "Ge -10.191 -4.484 41.231", "Ge -4.729 -6.772 40.774", "Ge -9.454 -7.114 40.092", "Ge -6.961 -4.830 40.625", "Ni -6.887 -3.663 42.636", "Ni -2.888 -2.164 41.725", "Ni -8.452 -5.973 42.143", "Ni -4.403 -7.430 43.036", "Ge -10.069 -7.528 42.881", "Ge -8.555 -1.749 42.454", "Ge -5.249 -2.107 41.848", "Ge -6.780 -7.850 42.342", "Ni -2.790 -5.189 43.443", "Ge -5.151 -5.120 43.577", "Ni -8.927 -2.122 37.745", "Ni -6.776 -6.695 44.350", "Ni -4.292 -0.951 43.841", "Ni -8.276 -2.455 44.701", "Ge -5.925 -2.504 44.584", "Ge -8.430 -4.795 44.142", "Ge -2.634 -2.848 44.004", "Ni -2.655 -1.679 46.018", "Ni -6.696 -0.182 45.124", "Ni -4.187 -3.954 45.522", "Ni -8.161 -5.463 46.401", "Ge -5.807 -5.525 46.289", "Ge -8.330 -7.805 45.856", "Ge -1.021 -0.128 45.258", "Ge -10.541 -5.875 45.690", "Ni -2.521 -4.713 47.698", "Ni -6.574 -3.202 46.813", "Ni -4.065 -6.998 47.196", "Ni -4.039 -0.470 48.115", "Ge -1.688 -0.535 47.999", "Ge -4.190 -2.807 47.545", "Ge -8.928 -3.136 46.936", "Ge -6.416 -0.868 47.391", "Ni -10.414 -7.730 49.405", "Ni -6.454 -6.233 48.504", "Ni -7.957 -1.975 48.898", "Ni -3.908 -3.528 49.793", "Ge -9.568 -3.552 49.637", "Ge -4.073 -5.838 49.193", "Ge -8.797 -6.158 48.640", "Ge -6.293 -3.890 49.076", "Ni -6.317 -2.745 51.091", "Ni -2.323 -1.271 50.255", "Ni -7.833 -4.985 50.593", "Ni -3.788 -6.484 51.423", "Ge -9.451 -6.551 51.407", "Ge -7.968 -0.801 50.918", "Ge -4.679 -1.190 50.347", "Ge -6.164 -6.933 50.762", "Ni -6.199 -5.740 52.740", "Ni -2.194 -4.256 51.807", "Ni -7.706 -8.019 52.254", "Ni -7.701 -1.494 53.126", "Ge -5.348 -1.563 53.013", "Ge -7.874 -3.815 52.664", "Ge -4.553 -4.171 52.068", "Ge -1.996 -1.959 52.549", "Ni -2.071 -0.742 54.432", "Ni -10.135 -7.265 53.550", "Ni -3.611 -3.020 53.935", "Ni -7.586 -4.522 54.818", "Ge -5.234 -4.591 54.704", "Ge -7.746 -6.860 54.256", "Ge -4.461 -7.197 53.663", "Ge -9.975 -4.928 54.111"], "doped": ["Ge -8.327 -8.018 7.740", "Ge -7.975 -6.011 9.069", "Ge -1.959 -2.000 10.486", "Ge -6.021 -8.021 11.902", "Ge -8.027 -4.009 13.322", "Ge -8.021 -2.004 14.742", "Ge -6.014 -6.019 16.163", "Ge -4.314 -8.018 7.740", "Ge -3.962 -6.011 9.070", "Ge -5.972 -2.000 10.486", "Ge -10.034 -8.020 11.902", "Ge -4.014 -4.010 13.322", "Ge -4.008 -2.004 14.742", "Ge -10.028 -6.019 16.163", "Ge -4.315 -4.005 7.741", "Ge -3.962 -1.998 9.070", "Ge -9.985 -6.013 10.486", "Ge -2.008 -4.007 11.902", "Ge -8.027 -8.023 13.322", "Ge -8.021 -6.017 14.741", "Ge -2.002 -2.006 16.164", "Ge -8.328 -4.005 7.740", "Ge -7.975 -1.998 9.070", "Ge -5.973 -6.013 10.486", "Ge -6.021 -4.007 11.902", "Ge -4.014 -8.023 13.322", "Ge -4.008 -6.017 14.741", "Ge -6.014 -2.006 16.164", "H -9.834 -8.018 7.478", "H -7.677 -8.018 6.357", "H -11.690 -8.018 6.357", "H -5.821 -8.017 7.478", "H -5.822 -4.005 7.479", "H -3.665 -4.005 6.357", "H -9.835 -4.005 7.480", "H -7.679 -4.004 6.356", "Ge -6.014 -4.013 17.584", "Ge -4.007 -8.028 19.005", "Ge -4.007 -6.023 20.428", "Ge -6.013 -2.011 21.846", "Ge -10.025 -8.034 23.270", "Ge -4.005 -4.017 24.691", "Ge -4.010 -2.018 26.125", "Ge -10.022 -6.026 27.529", "Ge -1.995 -4.028 28.961", "Ge -8.007 -8.035 30.360", "Ge -2.001 -4.014 17.584", "Ge -8.020 -8.027 19.006", "Ge -8.020 -6.023 20.429", "Ge -2.000 -2.010 21.847", "Ge -6.013 -8.035 23.274", "Ge -8.018 -4.018 24.688", "Ge -8.016 -2.018 26.117", "Ge -6.011 -6.028 27.518", "Ge -6.019 -4.048 28.967", "Ge -4.011 -8.015 30.373", "Ge -6.014 -8.025 17.584", "Ge -8.020 -4.016 19.006", "Ge -8.019 -2.009 20.425", "Ge -6.013 -6.026 21.852", "Ge -6.012 -4.017 23.268", "Ge -4.003 -8.037 24.694", "Ge -4.001 -6.025 26.106", "Ge -6.017 -2.024 27.555", "Ge -10.026 -8.026 28.956", "Ge -4.003 -4.042 30.380", "Ge -10.027 -8.025 17.583", "Ge -4.007 -4.016 19.007", "Ge -4.006 -2.009 20.425", "Ge -10.026 -6.025 21.851", "Ge -2.000 -4.015 23.268", "Ge -8.021 -8.039 24.696", "Ge -8.020 -6.026 26.104", "Ge -1.995 -2.020 27.540", "Ge -6.006 -8.025 28.940", "Ge -8.023 -4.050 30.402", "Ge -8.044 -6.072 31.834", "Ge -1.988 -2.048 33.157", "Ge -2.009 -0.055 34.570", "Ge -8.016 -3.638 36.113", "Ge -8.230 -0.482 36.194", "Ge -3.994 -6.026 31.837", "Ge -6.002 -1.949 33.186", "Ge -6.063 -0.090 34.846", "Ge -4.030 -3.994 35.884", "Ge -3.441 -2.080 37.375", "Ge -4.003 -2.018 31.761", "Ge -10.033 -6.125 33.312", "Ge -9.963 -4.043 34.606", "Ge -7.910 -8.044 36.099", "Ge -7.008 -6.421 37.864", "Ge -8.005 -2.003 31.764", "Ge -6.023 -6.020 33.240", "Ge -6.079 -3.932 34.586", "Ge -3.767 -6.001 37.252", "Ni -3.233 -5.534 39.435", "Ni -7.271 -4.151 38.333", "Ni -4.834 -7.640 38.537", "Ni -4.646 -1.449 39.531", "Ge -2.233 -1.295 39.560", "Ge -4.943 -3.815 38.989", "Ge -9.534 -4.274 38.636", "Ge -6.925 -1.761 38.884", "Ni -7.008 -0.633 40.910", "Ni -7.119 -7.182 40.080", "Ni -8.580 -2.854 40.394", "Ni -4.564 -4.374 41.332", "Ge -10.187 -4.437 41.295", "Ge -4.733 -6.757 40.752", "Ge -9.446 -7.058 40.118", "Ge -6.979 -4.813 40.616", "Ni -6.885 -3.653 42.624", "Ni -2.903 -2.122 41.721", "Ni -8.428 -5.954 42.161", "Ni -4.404 -7.413 43.018", "Ge -10.069 -7.508 42.870", "Ge -8.542 -1.724 42.430", "Ge -5.263 -2.078 41.820", "Ge -6.771 -7.830 42.346", "Ni -2.797 -5.177 43.467", "Ge -5.152 -5.106 43.560", "Ni -8.931 -2.130 37.741", "Ni -6.782 -6.672 44.345", "Ni -4.300 -0.935 43.825", "Ni -8.283 -2.428 44.687", "Ge -5.930 -2.489 44.577", "Ge -8.430 -4.769 44.149", "Ge -2.636 -2.829 43.991", "Ni -2.649 -1.672 46.012", "Ni -6.699 -0.170 45.116", "Ni -4.183 -3.942 45.505", "Ni -8.162 -5.454 46.404", "Ge -5.807 -5.510 46.284", "Ge -8.328 -7.797 45.849", "Ge -1.026 -0.107 45.249", "Ge -10.543 -5.871 45.700", "Ni -2.515 -4.702 47.698", "Ni -6.577 -3.193 46.807", "Ni -4.069 -6.989 47.196", "Ni -4.040 -0.462 48.111", "Ge -1.691 -0.527 47.995", "Ge -4.187 -2.800 47.535", "Ge -8.926 -3.124 46.931", "Ge -6.415 -0.860 47.385", "Ni -10.414 -7.725 49.404", "Ni -6.451 -6.226 48.502", "Ni -7.959 -1.965 48.893", "Ni -3.908 -3.519 49.788", "Ge -9.567 -3.544 49.638", "Ge -4.068 -5.830 49.192", "Ge -8.795 -6.153 48.640", "Ge -6.294 -3.882 49.071", "Ni -6.315 -2.740 51.088", "Ni -2.322 -1.266 50.248", "Ni -7.831 -4.979 50.592", "Ni -3.786 -6.483 51.421", "Ge -9.449 -6.547 51.406", "Ge -7.966 -0.798 50.918", "Ge -4.678 -1.183 50.345", "Ge -6.162 -6.930 50.761", "Ni -6.199 -5.740 52.740", "Ni -2.195 -4.253 51.807", "Ni -7.706 -8.016 52.252", "Ni -7.701 -1.494 53.126", "Ge -5.348 -1.563 53.013", "Ge -7.873 -3.813 52.665", "Ge -4.554 -4.170 52.065", "Ge -1.998 -1.955 52.546", "Ni -2.071 -0.742 54.432", "Ni -10.135 -7.265 53.550", "Ni -3.611 -3.020 53.936", "Ni -7.586 -4.522 54.818", "Ge -5.234 -4.591 54.704", "Ge -7.746 -6.860 54.256", "Ge -4.461 -7.197 53.663", "Ge -9.975 -4.928 54.112", "F -10.038 -6.276 36.724"]}, "notes_on_the_results": {"warnings": ["In r²SCAN the Fermi level of the clean and doped cells lies at or past a band edge of Ge. Carriers then limit the shift, which depends on the method's gap and the slab's thickness.", "Inside NiGe, r²SCAN puts F 0.36 eV lower in place of Ni, so the main value from there isn't counted from its lowest site."]}, "run_times": ["r²SCAN relaxation in our DFT code, 47 runs (176 to 177 atoms): 668 to 2,354 s each on 16 vCPUs (AMD EPYC, Intel Xeon).", "search of the dopant's sites with the learned potential PET-MAD (176 atoms): 1,030 s on 16 vCPUs (AMD EPYC).", "r²SCAN single point in our DFT code, 12 runs (2 to 177 atoms): 5 to 216 s each on 16 vCPUs (AMD EPYC).", "run in our DFT code that needed a larger machine, 2 runs (177 atoms): 659 to 701 s each on 32 vCPUs (AMD EPYC).", "r²SCAN relaxation in our DFT code, 5 runs (177 to 353 atoms): 882 to 2,056 s each on 60 vCPUs (Intel Xeon).", "r²SCAN relaxation in our DFT code (177 atoms): 1,250 s on 32 vCPUs (AMD EPYC).", "r²SCAN single point in our DFT code, 14 runs (176 to 353 atoms): 300 to 1,280 s each on 32 vCPUs (AMD EPYC).", "HSE06 single point in our DFT code, 9 runs (176 to 177 atoms): 408 to 719 s each on 32 vCPUs (AMD EPYC).", "HSE06 single point in our DFT code (177 atoms): 282 s on 60 vCPUs (Intel Xeon).", "r²SCAN band edges of a bulk crystal in our DFT code, 2 runs (2 atoms): 6 to 7 s each on 16 vCPUs (AMD EPYC).", "HSE06 band edges of a bulk crystal in our DFT code (2 atoms): 9 s on 16 vCPUs (AMD EPYC)."]}